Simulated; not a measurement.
{"formula": "Rb2LiNbS4", "space_group": "P-1", "property": "band gap", "method": {"name": "HSE06, without phonons or spin–orbit coupling, but for the values that name the coupling", "program": "dft", "known_error": "In our tests on 150 semiconductors to which it gave 1 to 4 eV, HSE06 missed the measured gap by 0.3 eV on average, and was up to about 1 eV too narrow in ionic ones."}, "notes": ["Coordinates of k are in the reciprocal axes of the conventional cell."], "values": {"band_gap_eV": 3.25, "gap_type": "indirect", "valence_top_at": "Γ", "conduction_bottom_at": "zone-boundary point k = (0.5, 0.5, 0.5)", "least_direct_gap_eV": 3.3, "least_direct_gap_at": "Γ", "band_gap_with_spin_orbit_eV": 3.25}, "structure": {"cell": {"a": 7.022, "b": 11.386, "c": 11.812, "alpha": 71.78, "beta": 87.56, "gamma": 83.17}, "sites": [["Rb", "2i", 0.1748, 0.0967, 0.2535], ["Rb", "2i", 0.2357, 0.6284, 0.7212], ["Rb", "2i", 0.2516, 0.651, 0.3473], ["Rb", "2i", 0.2515, 0.1559, 0.8563], ["Li", "2i", 0.2784, 0.4779, 0.0702], ["Li", "2i", 0.3285, 0.9896, 0.5863], ["Nb", "2i", 0.2761, 0.2745, 0.4864], ["Nb", "2i", 0.2856, 0.7702, 0.9871], ["S", "2i", 0.0308, 0.6628, 0.992], ["S", "2i", 0.0453, 0.1438, 0.5354], ["S", "2i", 0.2313, 0.8984, 0.1008], ["S", "2i", 0.2471, 0.4045, 0.5986], ["S", "2i", 0.2592, 0.379, 0.288], ["S", "2i", 0.3402, 0.8828, 0.7948], ["S", "2i", 0.4409, 0.8527, 0.4672], ["S", "2i", 0.4644, 0.3765, 0.9335]], "relaxed_in": "r²SCAN+rVV10", "starting_structure": "a measured one from the Crystallography Open Database"}, "ground_state": {"method": "r²SCAN+rVV10", "program": "dft", "energy_above_hull_meV_per_atom": 0, "band_gap_eV": 2.63, "magnetic_order": "none"}, "notes_on_the_results": {"notes": ["Spin–orbit coupling doesn't change the gap in r²SCAN on this structure, and so is taken not to change HSE06's."]}, "run_times": {"this_property": ["HSE06 single point with band energies (32 atoms, 8 k-points, bands at 4 k-points): 51 s on 32 vCPUs (AMD EPYC).", "r²SCAN single point, 2 runs (32 atoms): 10 s (12 k-points) and 38 s (54 k-points) on 16 vCPUs (AMD EPYC).", "r²SCAN single point with band energies, 3 runs (32 atoms, 12 k-points): from 16 s (bands at 29 k-points) to 34 s (bands at 82 k-points) on 16 vCPUs (AMD EPYC), summing to 67 s.", "r²SCAN+SOC single point with band energies (32 atoms, 12 k-points, with a search for the band edges over many further k-points): 41 s on 16 vCPUs (AMD EPYC).", "Together these used 69 vCPU-minutes.", "Of these, the runs added for a study of the band edges with spin–orbit coupling (methods run: r²SCAN, r²SCAN+SOC) used 42 vCPU-minutes.", "A calculation may also rest on runs that weren't added for it."]}}